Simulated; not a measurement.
{"subject": "A step of wet etching: the Si–Ge bond of Si(GeH₃)(OH)₂–GeH₃, attacked in water by NH₃, with 3 further water molecules", "context": "The cluster is a free molecule that stands for one site of SiGe, with no lattice to hold it. The etchant is met in ammonia and the SC-1 clean. Clusters and etchants are crossed systematically, so this needn't be a workable etch, and one step's rate isn't a film's etch rate.", "cluster_smiles": "O[Si:1](O)([GeH3])[GeH3:2]", "etchant_smiles": "[NH3:3]", "numbered_atoms": "1 is the centre, 2 leaves it, and 3 or an atom like it attacks. Protons on N, O, S and halogens are free to move, so the names are of the starting forms.", "total_charge": 0, "method": {"search": "A learned potential (OrbMol-v2), with a correction for the solvent that we fitted to DFT, searched at random for the complexes, intermediates and saddles, with protons passing directly or by way of the other molecules. It kept only paths on which the named etchant breaks the named bond, though a water may bind the centre too, and which leave the cluster's other bonds whole. So an attack by another of the molecules, on another bond or on a capping group may be faster. Most of that search ran on a quicker network that we taught to copy the potential, which then refined the lowest. All structures are closed shells, so no path by way of radicals, or of the solid's own electrons and holes, was searched.", "structures_and_vibrations": "B3LYP-D4 in PySCF, in a C-PCM continuum of water with SMD's radii (but at least 2 Å for metals), then converged the lowest candidates, followed each saddle downhill to both its ends by relaxations in short steps, and gave the vibrations, by differences of its forces. Its basis is def2-SVP on H to F, and def2-TZVP on heavier atoms without the main groups' f functions, with diffuse functions on N, chalcogens and halogens. Every structure, vibration and energy here is from DFT or beyond. ", "energies": "Final energies are single points by PySCF, in the def2-TZVPD basis with density fitting, in SMD's continuum of water at 25 °C, with SMD18's radii for Br and I and at least 2 Å for each metal. Elements past Kr have def2's scalar-relativistic core potentials, and there is no other relativity, no spin–orbit coupling and no counterpoise correction. The second continuum is C-PCM, with 1.2 times the van der Waals radii (1.32 Å for H, and at least 2.4 Å for metals) and no surface tensions. The values in a vacuum are on the same structures. There most ions with two or more negative charges don't bind their last electrons, which only the basis holds in. CCSD(T) is a composite estimate of its basis limit in a vacuum, with ωB97M-V's solvation energy added: Hartree–Fock in quadruple zeta, MP2's correlation extrapolated from triple and quadruple zeta (both by PySCF), and Psi4's DLPNO-CCSD(T) less its local MP2 in triple zeta, with its normal cut-offs, but for a tight one on pairs and looser ones on triples. The bases are jun-cc-pV(n+d)Z for H, B to F and Al to Cl, cc-pwCVnZ for the d block, and aug-cc-pwCVnZ less its highest diffuse shell for the heavier p block, with core potentials from Cu on. The d block's outer cores and the heavier p block's d shells are correlated, and other cores are frozen. On 14 small reactions of ours, the local approximation was 0.014 eV (0.6% of their mean size) from canonical CCSD(T) on average, and at most 0.04 eV (3%), and bound every complex a little too weakly.", "charges_and_bond_orders": "Charges, Wiberg's bond orders (both in intrinsic atomic orbitals) and frontier levels are ωB97M-V's in SMD. Atoms are numbered by their lines in that point's own structure, and angles are in degrees.", "free_energies": "A free energy adds to each method's energy the zero-point and thermal terms of a rigid rotor and harmonic oscillator, with Grimme's free-rotor entropy for soft modes, at 1 mol/L. Each state is the lowest arrangement that was found for it, with no symmetry number or entropy of conformers, so values are for one bond. Changes of conformer and of hydrogen bonds, the moves of protons away from an intermediate's centre or within the reactants' and products' complexes, and a metal's uptake of water are all taken to be fast.", "barriers_and_rates": "The barrier is the largest rise in free energy along the path, from the separate reactants, their complex, or any intermediate that is reached before that rise's top. B3LYP-D4, with estimated thermal terms, judges which minima off the path are so reached. But where such a minimum seemed deep enough to raise the barrier, and its way in lay within about 30 kJ/mol of that top, ωB97M-V at 25 °C settles it for all methods. Every method's barrier is along the path that is lowest by ωB97M-V, which needn't be its own lowest. Rates are Eyring's, with no tunnelling or recrossing. The continuum is that of pure water at 25 °C at every temperature, which is a rough stand-in for a hot or concentrated bath, and its own entropy is counted in the energy. Bringing molecules together costs a gas's entropy here, so a barrier from the separate reactants probably grows too fast with temperature, by roughly 15 kJ/mol in 100 K, and these rates give no reliable activation energy."}, "known_errors": "These calculations missed their check against measurements, in every method. On 31 measured rates of molecules in water, ωB97M-V's barriers are 13 kJ/mol (17%) off on average, which is over a hundredfold in rate. It orders 49 of 53 clearly different pairs of molecules' rates rightly, but its differences are about as far off as the measured ones are large. Against 19 etch rates of Si, Ge and their compounds, each taken as one site's barrier, it's 27 kJ/mol (30%) off, and orders only 16 of 21 clear pairs rightly, so it doesn't predict selectivities. Its 22 activation energies are 30 kJ/mol (51%) too low on average. No molecule tested an oxidation, fluoride's attack on Si, or any bond of Si or Ge but Si–O, and nothing tested HfO₂, ZrO₂, a low-k film or any III–V compound but AlN. For bonds of Ge, ωB97M-V rightly makes SiGe slower than Si in TMAH, but with a barrier 40 kJ/mol (46%) too high. That of Ge in H₂O₂ is 57 (83%) too high, which wrongly makes it slower than Si there, though it really etches far faster. In our own tests, three new searches in place of the one, with an earlier and less thorough way of following them up, moved 102 barriers by 4 kJ/mol (6%) on average, 13 of them by over 10, and by at most 26. Converging and vibrating the structures again in a triple-zeta basis on every atom moved 21 smaller cases' barriers by 1.2 kJ/mol (1.4%) on average, and by at most 4. The forces leave out the grid's response. Adding it, on a finer grid, moved 34 structures' free energies by 0.3 kJ/mol on average (0.4% of a typical barrier), and by at most 3.", "separate_reactants": {"about": "The zero of every level is the cluster alone at 1 mol/L, and the etchant together with its waters at 1 mol/L, each in the continuum.", "cluster": {"centre": "Si2", "centre's_charge": 1.14, "centre's_neighbours": [{"atoms": "Si2–Ge5", "group": "GeH₃, which leaves", "length_ang": 2.399, "bond_order": 0.91, "charge": 0.15}, {"atoms": "Si2–O1", "group": "OH", "length_ang": 1.664, "bond_order": 0.75, "charge": -0.91, "hydrogen_bonds_accepted": 0, "angle_from_the_leaving_atom": 110}, {"atoms": "Si2–O3", "group": "OH", "length_ang": 1.664, "bond_order": 0.75, "charge": -0.91, "hydrogen_bonds_accepted": 0, "angle_from_the_leaving_atom": 110}, {"atoms": "Si2–Ge4", "group": "GeH₃", "length_ang": 2.386, "bond_order": 0.94, "charge": 0.19, "angle_from_the_leaving_atom": 115}], "highest_filled_eV": -9.09, "lowest_empty_eV": 0.843}, "etchant_with_its_waters": {"molecules": "NH₃ + 3 H₂O", "highest_filled_eV": -10.594}}, "mechanism": "associative: the centre takes a new group, and the bond breaks afterwards", "lowest_path_found": [{"point": "the reactants' complex", "molecules": "Ge₂SiH₇O₂⁻ + NH₄⁺ + 3 H₂O", "free_energy_at_25_C_kJ_per_mol": {"ωB97M-V": 21.5, "PBE0-D3(BJ)": 11.9, "r²SCAN-D4": 5.9, "LC-ωPBE-D3(BJ)": 21.5, "ωB97M-V in C-PCM": 21.5}, "energy_without_thermal_terms_by_ωB97M-V_kJ_per_mol": -49.1, "centre": "Si2", "centre's_charge": 1.17, "centre's_neighbours": [{"atoms": "Si2–Ge5", "group": "GeH₃, which leaves", "length_ang": 2.415, "bond_order": 0.86, "charge": 0.08}, {"atoms": "Si2–O1", "group": "O", "length_ang": 1.605, "bond_order": 0.94, "charge": -1.07, "hydrogen_bonds_accepted": 2, "angle_from_the_leaving_atom": 110}, {"atoms": "Si2–O3", "group": "OH", "length_ang": 1.67, "bond_order": 0.73, "charge": -0.94, "hydrogen_bonds_accepted": 0, "angle_from_the_leaving_atom": 107}, {"atoms": "Si2–Ge4", "group": "GeH₃", "length_ang": 2.403, "bond_order": 0.89, "charge": 0.13, "angle_from_the_leaving_atom": 110}]}, {"point": "saddle 1", "what": "Between the two ends of its descents, Si2–N6 forms.", "unstable_mode_per_cm": "65i", "that_mode_mostly_changes": ["Si2–N6"], "free_energy_at_25_C_kJ_per_mol": {"ωB97M-V": 45.9, "PBE0-D3(BJ)": 49.1, "r²SCAN-D4": 46.0, "LC-ωPBE-D3(BJ)": 50.4, "ωB97M-V in C-PCM": 45.0}, "energy_without_thermal_terms_by_ωB97M-V_kJ_per_mol": -25.1, "centre": "Si2", "centre's_charge": 1.13, "centre's_neighbours": [{"atoms": "Si2–Ge5", "group": "GeH₃, which leaves", "length_ang": 2.397, "bond_order": 0.9, "charge": 0.15}, {"atoms": "Si2–O1", "group": "OH", "length_ang": 1.673, "bond_order": 0.74, "charge": -0.93, "hydrogen_bonds_accepted": 0, "angle_from_the_leaving_atom": 115}, {"atoms": "Si2–O3", "group": "OH", "length_ang": 1.72, "bond_order": 0.64, "charge": -0.9, "hydrogen_bonds_accepted": 1, "angle_from_the_leaving_atom": 101}, {"atoms": "Si2–Ge4", "group": "GeH₃", "length_ang": 2.392, "bond_order": 0.91, "charge": 0.16, "angle_from_the_leaving_atom": 119}, {"atoms": "Si2–N6", "group": "NH₃", "length_ang": 2.413, "bond_order": 0.22, "charge": -0.81, "hydrogen_bonds_accepted": 0, "angle_from_the_leaving_atom": 81}]}, {"point": "intermediate 1", "what": "an adduct", "molecules": "Ge₂SiH₁₁NO₂ + 3 H₂O", "free_energy_at_25_C_kJ_per_mol": {"ωB97M-V": 42.6, "PBE0-D3(BJ)": 44.4, "r²SCAN-D4": 41.4, "LC-ωPBE-D3(BJ)": 46.1, "ωB97M-V in C-PCM": 44.4}, "energy_without_thermal_terms_by_ωB97M-V_kJ_per_mol": -28.3, "centre": "Si2", "centre's_charge": 1.13, "centre's_neighbours": [{"atoms": "Si2–Ge5", "group": "GeH₃, which leaves", "length_ang": 2.406, "bond_order": 0.89, "charge": 0.14}, {"atoms": "Si2–O1", "group": "OH", "length_ang": 1.679, "bond_order": 0.73, "charge": -0.93, "hydrogen_bonds_accepted": 0, "angle_from_the_leaving_atom": 117}, {"atoms": "Si2–O3", "group": "OH", "length_ang": 1.745, "bond_order": 0.6, "charge": -0.9, "hydrogen_bonds_accepted": 1, "angle_from_the_leaving_atom": 95}, {"atoms": "Si2–Ge4", "group": "GeH₃", "length_ang": 2.402, "bond_order": 0.9, "charge": 0.15, "angle_from_the_leaving_atom": 120}, {"atoms": "Si2–N6", "group": "NH₃", "length_ang": 2.196, "bond_order": 0.32, "charge": -0.78, "hydrogen_bonds_accepted": 0, "angle_from_the_leaving_atom": 87}]}, {"point": "saddle 2", "what": "Between the two ends of its descents, Si2–Ge5 breaks.", "unstable_mode_per_cm": "14i", "that_mode_mostly_changes": ["Si2–Ge5"], "free_energy_at_25_C_kJ_per_mol": {"ωB97M-V": 67.8, "PBE0-D3(BJ)": 71.2, "r²SCAN-D4": 68.3, "LC-ωPBE-D3(BJ)": 86.1, "ωB97M-V in C-PCM": 71.0}, "energy_without_thermal_terms_by_ωB97M-V_kJ_per_mol": -2.7, "note": "By ωB97M-V, with the thermal terms, it lies under a neighbouring minimum, and so is no barrier from that side.", "centre": "Si2", "centre's_charge": 1.47, "centre's_neighbours": [{"atoms": "Si2–Ge5", "group": "GeH₃, which leaves", "length_ang": 3.439, "bond_order": 0.14, "charge": -0.36}, {"atoms": "Si2–O1", "group": "OH", "length_ang": 1.629, "bond_order": 0.8, "charge": -0.92, "hydrogen_bonds_accepted": 0, "angle_from_the_leaving_atom": 86}, {"atoms": "Si2–O3", "group": "OH", "length_ang": 1.646, "bond_order": 0.77, "charge": -0.9, "hydrogen_bonds_accepted": 0, "angle_from_the_leaving_atom": 78}, {"atoms": "Si2–Ge4", "group": "GeH₃", "length_ang": 2.382, "bond_order": 0.91, "charge": 0.16, "angle_from_the_leaving_atom": 77}, {"atoms": "Si2–N6", "group": "NH₃", "length_ang": 1.856, "bond_order": 0.56, "charge": -0.78, "hydrogen_bonds_accepted": 0, "angle_from_the_leaving_atom": 175}]}, {"point": "intermediate 2", "what": "an intermediate with the bond broken and a new group on the centre", "molecules": "GeSiH₈NO₂⁺ + GeH₃⁻ + 3 H₂O", "free_energy_at_25_C_kJ_per_mol": {"ωB97M-V": 68.3, "PBE0-D3(BJ)": 67.1, "r²SCAN-D4": 64.0, "LC-ωPBE-D3(BJ)": 86.8, "ωB97M-V in C-PCM": 70.9}, "energy_without_thermal_terms_by_ωB97M-V_kJ_per_mol": -1.9, "centre": "Si2", "centre's_charge": 1.5, "centre's_neighbours": [{"atoms": "Si2–Ge5", "group": "GeH₃, which leaves", "length_ang": 4.723, "bond_order": 0, "charge": -0.39}, {"atoms": "Si2–O1", "group": "OH", "length_ang": 1.622, "bond_order": 0.82, "charge": -0.92, "hydrogen_bonds_accepted": 0, "angle_from_the_leaving_atom": 62}, {"atoms": "Si2–O3", "group": "OH", "length_ang": 1.623, "bond_order": 0.83, "charge": -0.92, "hydrogen_bonds_accepted": 0, "angle_from_the_leaving_atom": 145}, {"atoms": "Si2–Ge4", "group": "GeH₃", "length_ang": 2.375, "bond_order": 0.94, "charge": 0.2, "angle_from_the_leaving_atom": 101}, {"atoms": "Si2–N6", "group": "NH₃", "length_ang": 1.853, "bond_order": 0.56, "charge": -0.79, "hydrogen_bonds_accepted": 0, "angle_from_the_leaving_atom": 49}]}, {"point": "saddle 3", "what": "Between the two ends of its descents, H26 moves from O1 to Ge5.", "unstable_mode_per_cm": "1189i", "that_mode_mostly_changes": ["O1–H26", "Ge5–H26"], "free_energy_at_25_C_kJ_per_mol": {"ωB97M-V": 74.4, "PBE0-D3(BJ)": 68.3, "r²SCAN-D4": 58.2, "LC-ωPBE-D3(BJ)": 84.3, "ωB97M-V in C-PCM": 70.9}, "energy_without_thermal_terms_by_ωB97M-V_kJ_per_mol": 15.7, "centre": "Si2", "centre's_charge": 1.49, "centre's_neighbours": [{"atoms": "Si2–Ge5", "group": "GeH₃, which leaves", "length_ang": 4.123, "bond_order": 0, "charge": -0.15}, {"atoms": "Si2–O1", "group": "OH", "length_ang": 1.606, "bond_order": 0.89, "charge": -0.96, "hydrogen_bonds_accepted": 1, "angle_from_the_leaving_atom": 41}, {"atoms": "Si2–O3", "group": "OH", "length_ang": 1.629, "bond_order": 0.82, "charge": -0.93, "hydrogen_bonds_accepted": 0, "angle_from_the_leaving_atom": 133}, {"atoms": "Si2–Ge4", "group": "GeH₃", "length_ang": 2.382, "bond_order": 0.92, "charge": 0.17, "angle_from_the_leaving_atom": 74}, {"atoms": "Si2–N6", "group": "NH₃", "length_ang": 1.867, "bond_order": 0.54, "charge": -0.79, "hydrogen_bonds_accepted": 0, "angle_from_the_leaving_atom": 121}], "other_changing_bonds": [{"atoms": "O1–H26", "length_ang": 1.224, "bond_order": 0.39}, {"atoms": "Ge5–H26", "length_ang": 1.87, "bond_order": 0.52}], "other_imaginary_modes_counted_as_real_per_cm": ["54i"]}, {"point": "the products' complex", "molecules": "GeSiH₇NO₂ + GeH₄ + 3 H₂O", "free_energy_at_25_C_kJ_per_mol": {"ωB97M-V": -34.9, "PBE0-D3(BJ)": -24.7, "r²SCAN-D4": -33.3, "LC-ωPBE-D3(BJ)": -28.3, "ωB97M-V in C-PCM": -33.5}, "energy_without_thermal_terms_by_ωB97M-V_kJ_per_mol": -94.2, "centre": "Si2", "centre's_charge": 1.51, "centre's_neighbours": [{"atoms": "Si2–Ge5", "group": "GeH₄, which leaves", "length_ang": 4.38, "bond_order": 0, "charge": 0.38}, {"atoms": "Si2–O1", "group": "OH", "length_ang": 1.641, "bond_order": 0.78, "charge": -0.93, "hydrogen_bonds_accepted": 0}, {"atoms": "Si2–O3", "group": "OH", "length_ang": 1.644, "bond_order": 0.78, "charge": -0.93, "hydrogen_bonds_accepted": 0}, {"atoms": "Si2–Ge4", "group": "GeH₃", "length_ang": 2.383, "bond_order": 0.9, "charge": 0.15}, {"atoms": "Si2–N6", "group": "NH₂", "length_ang": 1.743, "bond_order": 0.74, "charge": -1.02, "hydrogen_bonds_accepted": 1}]}], "barrier": {"at_25_C_kJ_per_mol": {"ωB97M-V": 74.4, "PBE0-D3(BJ)": 71.2, "r²SCAN-D4": 68.3, "LC-ωPBE-D3(BJ)": 86.8, "ωB97M-V in C-PCM": 71.0}, "range_over_the_methods_kJ_per_mol": 18.5, "that_range_as_percent_of_ωB97M-V's_barrier": 25, "by_ωB97M-V_it_runs": "from the separate reactants to saddle 3", "its_parts_by_ωB97M-V_kJ_per_mol": {"energy_in_a_vacuum": 49.3, "the_continuum": -33.7, "zero_point_energy": 0.2, "thermal_enthalpy": -4.8, "minus_T_times_entropy": 63.2}, "the_same_rise_by_the_structures'_B3LYP-D4_kJ_per_mol": 63.2}, "rates": [{"celsius": 25, "barrier_by_ωB97M-V_kJ_per_mol": 74.4, "log10_of_the_rate_per_second_with_1_mol_per_L_of_etchant": {"ωB97M-V": -0.2, "PBE0-D3(BJ)": 0.3, "r²SCAN-D4": 0.8, "LC-ωPBE-D3(BJ)": -2.4, "ωB97M-V in C-PCM": 0.3}, "log10_of_the_dilute_rate_constant_from_the_separate_reactants_by_ωB97M-V_L_per_mol_s": -0.2}, {"celsius": 80, "barrier_by_ωB97M-V_kJ_per_mol": 86.2, "log10_of_the_rate_per_second_with_1_mol_per_L_of_etchant": {"ωB97M-V": 0.1, "PBE0-D3(BJ)": 0.6, "r²SCAN-D4": 1.1, "LC-ωPBE-D3(BJ)": -1.7, "ωB97M-V in C-PCM": 0.6}}], "net_reaction": {"about": "That bond's reaction with the neutral reagent, between separate molecules in the continuum with no explicit water, each at 1 mol/L but for water, which is pure. Against eight measured equilibria, ωB97M-V's net reactions are 28 kJ/mol (109%) too favourable for the four in which HF replaces a borate's OH, and 6 (47%) off on average for the rest.", "smiles": "N + O[Si](O)([GeH3])[GeH3] >> N[Si](O)(O)[GeH3] + [GeH4]", "free_energy_at_25_C_kJ_per_mol": {"ωB97M-V": -64.0, "PBE0-D3(BJ)": -51.6, "r²SCAN-D4": -61.6, "LC-ωPBE-D3(BJ)": -57.8, "CCSD(T)": -60.5, "ωB97M-V in C-PCM": -62.5}, "energy_without_thermal_terms_by_ωB97M-V_kJ_per_mol": -58.7}, "starts_in_the_search": 10358, "doubts": ["Some of these results are doubtful; see the notes after them."], "series": ["Si–GeH₃, with OH or GeH₃ on the centre, in which what changes is the number of GeH₃ groups on the centre", "Si(GeH₃)–GeH₃, with H or OH on the centre, in which what changes is the number of OH groups on the centre", "Si(GeH₃)–GeH₃, with OH or F on the centre, in which what changes is the number of F groups on the centre", "M(OH)₂ with two M′H₃ groups, one of which leaves, in which what changes is the elements M and M′", "Si(GeH₃)(OH)₂–GeH₃ with each etchant"], "structures_ang": {"the separate cluster": ["O -1.335 -1.035 1.150", "Si -0.541 0.064 0.185", "O -1.574 1.255 -0.349", "Ge 1.015 1.164 1.622", "Ge 0.428 -1.064 -1.697", "H -1.884 -1.717 0.731", "H -2.167 1.060 -1.092", "H 0.290 1.842 2.804", "H 2.030 0.153 2.190", "H 1.793 2.245 0.845", "H 1.190 -0.071 -2.600", "H 1.421 -2.152 -1.238", "H -0.665 -1.744 -2.552"], "the reactants' complex": ["O 0.677 -0.353 -1.193", "Si -0.433 0.803 -1.090", "O -0.118 1.917 0.113", "Ge -0.554 2.141 -3.082", "Ge -2.600 -0.153 -0.617", "N 2.695 -0.129 0.507", "O 0.993 -1.534 2.359", "O -0.321 0.852 2.612", "O 0.173 -2.628 0.035", "H 3.551 -0.592 0.190", "H -0.183 1.568 1.040", "H -0.914 1.290 -4.325", "H -1.621 3.260 -2.998", "H 0.792 2.839 -3.407", "H -2.665 -0.794 0.795", "H -3.748 0.887 -0.668", "H -2.992 -1.275 -1.612", "H 2.907 0.850 0.727", "H 1.920 -0.185 -0.248", "H 2.333 -0.604 1.354", "H 1.086 -2.166 3.087", "H 0.631 -2.044 1.584", "H -1.259 0.670 2.777", "H 0.107 -0.040 2.575", "H -0.777 -2.806 -0.030", "H 0.320 -1.776 -0.485"], "intermediate 1": ["O -1.227 -0.847 0.453", "Si -0.489 0.529 -0.164", "O 1.141 -0.076 -0.311", "Ge -0.655 1.033 -2.507", "Ge 0.069 2.276 1.394", "N -2.555 1.268 -0.067", "O 1.461 -2.388 -1.690", "O 0.454 -3.065 0.867", "O 2.129 -1.147 2.117", "H -0.633 -1.621 0.587", "H 1.554 -0.381 0.526", "H 0.582 0.605 -3.332", "H -1.886 0.350 -3.157", "H -0.846 2.552 -2.747", "H 1.027 3.316 0.760", "H 0.829 1.692 2.613", "H -1.127 3.079 1.967", "H -2.661 2.243 -0.359", "H -2.909 1.204 0.891", "H -3.183 0.707 -0.650", "H 1.354 -1.483 -1.293", "H 0.784 -2.438 -2.382", "H 1.089 -2.540 1.397", "H 0.820 -3.023 -0.044", "H 3.079 -1.245 2.287", "H 1.796 -0.600 2.846"], "intermediate 2": ["O -0.182 1.183 1.240", "Si -0.244 1.540 -0.341", "O 1.062 2.282 -0.954", "Ge -2.222 2.736 -0.885", "Ge -2.030 -2.604 1.053", "N -0.275 -0.114 -1.176", "O 2.156 -1.329 -0.272", "O 0.786 -1.158 2.066", "O 3.397 1.055 -0.734", "H 1.975 1.871 -0.858", "H 2.482 -2.208 -0.516", "H -3.448 1.904 -0.471", "H -2.275 3.008 -2.399", "H -2.232 4.074 -0.126", "H -2.414 -1.702 -0.225", "H -3.503 -2.548 1.670", "H -2.259 -3.986 0.280", "H 0.605 -0.649 -0.983", "H -1.057 -0.710 -0.845", "H -0.363 -0.041 -2.198", "H 1.806 -1.405 0.649", "H 3.083 0.140 -0.529", "H -0.036 -1.717 1.919", "H 1.051 -1.303 2.988", "H 3.909 1.331 0.041", "H 0.228 0.347 1.604"], "the products' complex": ["O -0.507 0.970 0.986", "Si -0.050 1.302 -0.555", "O 1.359 2.141 -0.671", "Ge -1.751 2.696 -1.473", "Ge -2.754 -1.865 0.802", "N 0.198 -0.219 -1.368", "O 2.175 -1.550 0.069", "O 0.737 -1.019 2.337", "O 3.611 0.795 0.044", "H 2.203 1.686 -0.404", "H 2.424 -2.404 -0.314", "H -3.116 1.974 -1.466", "H -1.437 3.071 -2.939", "H -1.920 4.014 -0.685", "H -3.844 -2.953 0.765", "H -3.162 -0.701 -0.116", "H -2.589 -1.358 2.244", "H 1.467 -1.163 -0.526", "H -0.596 -0.862 -1.359", "H 0.541 -0.150 -2.329", "H 1.290 -1.370 1.599", "H 3.240 -0.118 0.102", "H -1.424 -2.463 0.312", "H 0.073 -1.706 2.504", "H 3.890 1.012 0.947", "H -0.059 0.240 1.494"]}, "notes_on_the_results": {"doubts": ["For saddle 2: the surface is so flat that the vibrations don't confirm it as a saddle."]}, "run_times": ["search by a learned potential (OrbMol-v2) plus a model of solvation (26 atoms): 765 s on 32 vCPUs (AMD EPYC).", "convergence of saddles, with the descents to their ends, by B3LYP-D4 in C-PCM water, in PySCF, 3 runs (26 atoms): 647 to 1,025 s each on 8 vCPUs (AMD EPYC).", "relaxation of the lowest candidates by B3LYP-D4 in C-PCM water, in PySCF, 5 runs (26 atoms): 56 to 656 s each on 8 vCPUs (AMD EPYC, Intel Xeon).", "vibrations by B3LYP-D4 in C-PCM water, in PySCF, 8 runs (13 to 26 atoms): 135 to 1,076 s each on 16 vCPUs (AMD EPYC, Intel Xeon).", "search by a learned potential (OrbMol-v2) plus a model of solvation, 3 runs (12 to 13 atoms): 81 to 248 s each on 16 vCPUs (AMD EPYC, Intel Xeon).", "relaxation of the lowest candidates by B3LYP-D4 in C-PCM water, in PySCF, 5 runs (4 to 13 atoms): 19 to 232 s each on 4 vCPUs (AMD EPYC, Intel Xeon).", "vibrations by B3LYP-D4 in C-PCM water, in PySCF, 4 runs (4 to 13 atoms): 12 to 189 s each on 4 vCPUs (AMD EPYC).", "search by a learned potential (OrbMol-v2) plus a model of solvation, 2 runs (4 to 5 atoms): 14 to 15 s each on 4 vCPUs (AMD EPYC).", "def2-TZVPD single points in PySCF, in four functionals in SMD water, and in ωB97M-V also in C-PCM and a vacuum, 12 runs (4 to 26 atoms): 14 to 1,157 s each on 4 vCPUs (AMD EPYC, Intel Xeon)."]}